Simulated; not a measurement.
{"formula": "ScTiTaO6", "space_group": "P4_2nm", "property": "band gap", "method": {"name": "HSE06, without phonons or spin–orbit coupling, but for the values that name the coupling", "program": "dft", "known_error": "In our tests on 25 oxides of early transition metals to which it gave 2 to 4 eV, HSE06 missed the measured gap, mostly an edge of absorption, by 0.4 eV on average, and was usually too wide."}, "notes": ["HSE06's band edges were sought on its k-mesh, at points where the ground state's bands lie at or near their edges, and where its own levels pointed to a narrower gap. So a place that symmetry doesn't fix is usually taken from those bands, and is only rough.", "The change that spin–orbit coupling makes to the gap is from HSE06 made self-consistent with it.", "Coordinates of k are in the reciprocal axes of the conventional cell."], "structure": {"cell": {"a": 4.706, "c": 9.213}, "sites": [["Sc", "2a", 0, 0, 0], ["Ti", "2a", 0, 0, 0.3316], ["Ta", "2a", 0, 0, 0.666], ["O", "4c", 0.1869, 0.1869, 0.4964], ["O", "4c", 0.1999, 0.1999, 0.175], ["O", "4c", 0.2024, 0.2024, 0.8216]], "relaxed_in": "r²SCAN", "starting_structure": "a calculated one from the Alexandria database"}, "values": {"band_gap_eV": 3.93, "gap_type": "indirect", "valence_top_at": "Γ", "conduction_bottom_at": "near k = (0.24, 0, 0)", "least_direct_gap_eV": 4.02, "least_direct_gap_at": "Γ", "band_gap_with_spin_orbit_eV": 3.91, "least_direct_gap_with_spin_orbit_eV": 4.01}, "ground_state": {"method": "r²SCAN", "program": "dft", "energy_above_hull_meV_per_atom": 28, "band_gap_eV": 2.76, "band_gap_with_spin_orbit_eV": 2.74, "magnetic_order": "none"}, "run_times": {"this_property": ["HSE06 single point with band energies, 2 runs (18 atoms): 16 s (18 k-points, bands at 1 k-point) and 37 s (75 k-points, bands at 7 k-points) on 16 vCPUs (AMD EPYC).", "HSE06+SOC single point with band energies (18 atoms, 18 k-points, bands at 1 k-point): 1.9 min on 16 vCPUs (AMD EPYC).", "Together these used 44 vCPU-minutes."]}}